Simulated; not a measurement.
{"formula": "GaCr4Te8", "space_group": "F-43m", "property": "magnetic ground state among collinear orders", "method": {"name": "r²SCAN+rVV10", "program": "dft", "known_error": "On metals of V to Ni other than oxides and halides in our tests, it told rightly whether a magnet has a net moment or is an antiferromagnet in 82 of 96, made strong magnets' net moments 14% too large on average, and gave moments to 13 of 22 that have no magnetic order. Its competing phases and elements may have used any of our builds. Put on one zero, their energies agreed within 0.13 meV per atom in nine of ten, but about one magnetic run in fifty ended in another state."}, "notes": ["The moments are spins alone, and a site's is that within a sphere whose radius is about 0.4 of its atom's shortest bond.", "A label such as Te1 counts that element's sites, in the structure's order.", "The values with spin–orbit coupling rest on a further run, with no atom moved and the spins started along c. All the others leave it out.", "The polarisation is averaged over about 0.1 eV.", "Moments that are too large can reverse the polarisation's sign, as they do in iron.", "In our tests, without rVV10, r²SCAN made most magnetic metals' net moments too large, a few by over half. A weak moment can be several times too large, and even a large one may not be real."], "caution": "Some of these results are doubtful; see the notes after them.", "values": {"magnetic_order": "ferromagnetic", "kind_of_order_is_decided_in_this_method": true, "net_moment_μB_per_formula_unit": 11.17, "magnetisation_T": 0.37, "site_moments_μB": {"Ga": 0.03, "Cr": 3.09, "Te1": -0.12, "Te2": -0.21}, "spin_polarisation_at_fermi_level_percent": 68, "with_spin_orbit": {"sizes_of_spin_moments_μB": {"Cr": 3.1, "Te": 0.16}, "net_spin_moment_μB_per_formula_unit": 11.36}, "without_it_on_the_same_k_points": {"sizes_of_spin_moments_μB": {"Cr": 3.09, "Te": 0.17}, "net_spin_moment_μB_per_formula_unit": 11.16}, "list_of_orders": [{"order": "parallel spins", "energy_meV_per_magnetic_atom": 0}, {"order": "spins opposed in none of the Cr–Cr pairs at 3.75 Å, half at 4.18 Å and half at 6.87 Å", "energy_meV_per_magnetic_atom": 9.7}, {"order": "spins opposed in none of the Cr–Cr pairs at 3.75 Å, 2/3 at 4.18 Å and 2/3 at 6.87 Å", "energy_meV_per_magnetic_atom": 14.6}, {"order": "spins opposed in 2/3 of the Cr–Cr pairs at 3.75 Å, none at 4.18 Å and 2/3 at 6.87 Å", "energy_meV_per_magnetic_atom": 43}]}, "structure": {"cell": {"a": 11.22}, "sites": [["Ga", "4a", 0, 0, 0], ["Cr", "16e", 0.3817, 0.3817, 0.3817], ["Te", "16e", 0.1352, 0.1352, 0.1352], ["Te", "16e", 0.6212, 0.6212, 0.6212]], "relaxed_in": "r²SCAN+rVV10", "starting_structure": "a calculated one, made by putting other elements into a structure from the Materials Project or the Crystallography Open Database and relaxing it with the learned potential PET-OMat"}, "ground_state": {"method": "r²SCAN+rVV10", "program": "dft", "energy_above_hull_meV_per_atom": 8}, "notes_on_the_results": {"notes": ["By their coarse meshes of k-points, the list's energies can be several meV off.", "This is the lowest state found from six collinear starts. The list's distances and energies, per Cr, are from rougher runs with fewer k-points, on the structure relaxed from parallel spins. With the full k-points, and relaxed only where that promised a gain, the best other state lies 9.2 meV per Cr higher. The list leaves out further states, from +64 up."]}}